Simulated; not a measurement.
{"material": "monolayer WS₂ on CuZn(110)", "family": "contacts to monolayer semiconductors", "design": {"channel": "WS2", "contact": "CuZn", "face": null}, "system": "monolayer WS₂ on CuZn(110)", "channel": "WS₂", "contact": "CuZn", "contact_structure": "B2", "contact_face": "(110)", "method": "One unstrained sheet on a slab of the contact, relaxed in r²SCAN+rVV10 by our DFT code, with 0.1 eV of Gaussian smearing, from a structure that the learned potential PET-MAD had chosen and relaxed. The free sheet's HSE06 band edges, with spin–orbit shifts from r²SCAN in VASP, are placed by the electrostatic potential at the sheet's innermost atoms. The values are the cells' weighted mean.", "check_against_measurements": {"summary": "Against published spectra of 18 monolayers on clean conductors (such as those of Bruix et al.), hole barriers were 0.20 eV off (root mean square, and 0.64 at worst), and the change from one channel to another 0.13 eV off, while three monolayer transistors' electron barriers (Xing et al. and Liu et al.) were 0.16 to 0.63 eV under the calculated ones. The change from one contact to another is much less sure: in those spectra it was 0.23 eV off, no better than predicting no change (0.20), and in devices, mostly of thicker flakes that were calculated as one sheet, it was 0.34 eV off against 0.42, a gain that rests on one laboratory's series, with only 5 of 14 large calculated changes measured at half their size or more. One more measured contact gave no result, as its relaxation didn't settle. A later comparison, with one spectrum each of MoSSe, WSSe, PtTe₂, phosphorene, arsenene and PbI₂ (such as that of Sakano et al.), was worse: their hole barriers were 0.38 eV off (0.73 for phosphorene), and a change of channel 0.41 eV, against 0.73 for predicting none. Beyond those, only the dichalcogenides of Mo and W, PtSe₂, InSe and GaSe were compared. The other properties, the metallic compounds and most of the other contacts weren't.", "properties": {"electron barrier": {"bar": "missed, with an error of 0.23 eV in a change of contact in spectra, against 0.20 for predicting no change, though it met the bar in devices and, over all the spectra, for a change of channel", "least_change_taken_as_resolved": "0.45 eV"}, "hole barrier": {"bar": "missed, with an error of 0.23 eV in a change of contact in spectra, against 0.20 for predicting no change, though it met the bar in devices and, over all the spectra, for a change of channel", "least_change_taken_as_resolved": "0.45 eV"}}, "failed": {"a barrier's change between two contacts, against spectra": "an error in a change of 0.23 eV, against a bar of 0.40 and 0.20 for predicting no change, though it beat that against devices"}}, "limits": "This is an ideal, clean and static contact to an undoped sheet, unlike a metal that is evaporated straight onto one. The free sheet's edges are moved rigidly, which leaves out the contact's screening of the gap and the mixing of their states. Barriers read from transistors can be far lower. Only pure Fe, Co and Ni have spin, and no charge density wave is looked for. The sheet can shift one thin slab's work function by up to about 0.3 eV.", "caution": "Some of these results are doubtful; see the notes after them.", "definitions": "The electron barrier is the sheet's conduction edge less the Fermi level, and the hole barrier the Fermi level less its valence edge. The spacing is between the two facing planes of atoms. The work of separation parts the two without letting either relax.", "free_sheet": {"structure": "2H", "lattice_A": [3.17, 3.17], "ionisation_energy_eV": 5.89, "electron_affinity_eV": 3.823}, "values": {"electron_barrier_eV": 0.533, "hole_barrier_eV": 1.534, "work_function_of_slab_underside_eV": 4.743, "vacuum_level_change_on_adding_sheet_eV": -0.335, "rigid_work_of_separation_J_per_m2": 0.503, "spacing_between_outer_planes_A": 2.601}, "cells": [{"contact_thickness": "5 planes", "contact_strains": [0.0336, -0.0307], "area_A2": 95.7, "weight": 0.5, "values": {"electron_barrier_eV": 0.536, "hole_barrier_eV": 1.53, "work_function_of_slab_underside_eV": 4.694, "vacuum_level_change_on_adding_sheet_eV": -0.285, "rigid_work_of_separation_J_per_m2": 0.567, "spacing_between_outer_planes_A": 2.572}, "largest_force_eV_per_A": 0.007, "structure_from_learned_potential": {"cell_A": [[-1.585, 8.235, 0.0], [-11.093, -2.745, 0.0], [0.0, 0.0, 28.347]], "symbols": ["W", "S", "S", "W", "S", "S", "W", "S", "S", "W", "S", "S", "W", "S", "S", "W", "S", "S", "W", "S", "S", "W", "S", "S", "W", "S", "S", "W", "S", "S", "W", "S", "S", "Zn", "Zn", "Zn", "Zn", "Zn", "Zn", "Zn", "Zn", "Cu", "Cu", "Cu", "Cu", "Cu", "Cu", "Cu", "Cu", "Zn", "Zn", "Zn", "Zn", "Zn", "Zn", "Zn", "Zn", "Cu", "Cu", "Cu", "Cu", "Cu", "Cu", "Cu", "Cu", "Zn", "Zn", "Zn", "Zn", "Zn", "Zn", "Zn", "Zn", "Cu", "Cu", "Cu", "Cu", "Cu", "Cu", "Cu", "Cu", "Zn", "Zn", "Zn", "Zn", "Zn", "Zn", "Zn", "Zn", "Cu", "Cu", "Cu", "Cu", "Cu", "Cu", "Cu", "Cu", "Zn", "Zn", "Zn", "Zn", "Zn", "Zn", "Zn", "Zn", "Cu", "Cu", "Cu", "Cu", "Cu", "Cu", "Cu", "Cu"], "positions_A": [[-13.264, 4.7, 19.757], [-13.282, 6.524, 21.332], [-13.284, 6.526, 18.2], [-14.868, 7.442, 19.762], [-14.853, 9.268, 21.334], [-14.858, 9.274, 18.213], [-10.09, 4.7, 19.771], [-10.104, 6.525, 21.347], [-10.103, 6.52, 18.224], [-11.693, 7.435, 19.772], [-11.683, 9.271, 21.331], [-11.692, 9.251, 18.2], [-13.265, 10.179, 19.762], [-13.266, 12.014, 21.326], [-13.237, 12.011, 18.192], [-6.923, 4.708, 19.775], [-6.926, 6.538, 21.343], [-6.933, 6.532, 18.22], [-8.522, 7.439, 19.772], [-8.523, 9.28, 21.322], [-8.539, 9.256, 18.188], [-10.107, 10.185, 19.753], [-10.095, 12.013, 21.332], [-10.081, 12.038, 18.198], [-3.757, 4.702, 19.769], [-3.757, 6.536, 21.328], [-3.739, 6.524, 18.198], [-5.347, 7.446, 19.757], [-5.363, 9.279, 21.318], [-5.376, 9.272, 18.184], [-6.946, 10.196, 19.751], [-6.928, 12.016, 21.335], [-6.93, 12.049, 18.203], [-0.831, 4.121, 15.416], [0.038, 0.016, 15.407], [-3.536, 3.423, 15.42], [-2.805, -0.708, 15.408], [-6.317, 2.74, 15.405], [-5.566, -1.395, 15.505], [-9.137, 2.076, 15.402], [-8.301, -2.036, 15.502], [-1.75, 1.676, 15.71], [-2.604, 5.861, 15.725], [-4.504, 1.033, 15.77], [-5.358, 5.077, 15.72], [-7.295, 0.427, 15.767], [-8.157, 4.389, 15.771], [-10.087, -0.262, 15.71], [-10.952, 3.758, 15.782], [-1.189, 6.176, 13.685], [-0.396, 2.059, 13.685], [-3.962, 5.49, 13.685], [-3.17, 1.372, 13.685], [-6.735, 4.804, 13.685], [-5.943, 0.686, 13.685], [-9.509, 4.117, 13.685], [-8.716, 0.0, 13.685], [-2.179, 3.774, 13.275], [-1.387, -0.343, 13.275], [-4.952, 3.088, 13.275], [-4.16, -1.029, 13.275], [-7.726, 2.402, 13.275], [-6.933, -1.716, 13.275], [-10.499, 1.716, 13.275], [-9.707, -2.402, 13.275], [0.0, 0.0, 11.203], [-0.792, 4.117, 11.203], [-2.773, -0.686, 11.203], [-3.566, 3.431, 11.203], [-5.547, -1.372, 11.203], [-6.339, 2.745, 11.203], [-8.32, -2.059, 11.203], [-9.112, 2.059, 11.203], [-2.575, 5.833, 11.614], [-1.783, 1.716, 11.614], [-5.349, 5.147, 11.614], [-4.556, 1.029, 11.614], [-8.122, 4.46, 11.614], [-7.33, 0.343, 11.614], [-10.895, 3.774, 11.614], [-10.103, -0.343, 11.614], [-0.396, 2.059, 9.475], [-1.189, 6.176, 9.475], [-3.17, 1.372, 9.475], [-3.962, 5.49, 9.475], [-5.943, 0.686, 9.475], [-6.735, 4.804, 9.475], [-8.716, 0.0, 9.475], [-9.509, 4.117, 9.475], [-1.387, -0.343, 9.101], [-2.179, 3.774, 9.101], [-4.16, -1.029, 9.101], [-4.952, 3.088, 9.101], [-6.933, -1.716, 9.101], [-7.726, 2.402, 9.101], [-9.707, -2.402, 9.101], [-10.499, 1.716, 9.101], [-0.792, 4.117, 7.0], [0.0, 0.0, 7.0], [-3.566, 3.431, 7.0], [-2.773, -0.686, 7.0], [-6.339, 2.745, 7.0], [-5.547, -1.372, 7.0], [-9.112, 2.059, 7.0], [-8.32, -2.059, 7.0], [-1.783, 1.716, 7.382], [-2.575, 5.833, 7.382], [-4.556, 1.029, 7.382], [-5.349, 5.147, 7.382], [-7.33, 0.343, 7.382], [-8.122, 4.46, 7.382], [-10.103, -0.343, 7.382], [-10.895, 3.774, 7.382]]}, "structure_after_dft": {"cell_A": [[-1.585, 8.235, 0.0], [-11.093, -2.745, 0.0], [0.0, 0.0, 28.347]], "symbols": ["W", "S", "S", "W", "S", "S", "W", "S", "S", "W", "S", "S", "W", "S", "S", "W", "S", "S", "W", "S", "S", "W", "S", "S", "W", "S", "S", "W", "S", "S", "W", "S", "S", "Zn", "Zn", "Zn", "Zn", "Zn", "Zn", "Zn", "Zn", "Cu", "Cu", "Cu", "Cu", "Cu", "Cu", "Cu", "Cu", "Zn", "Zn", "Zn", "Zn", "Zn", "Zn", "Zn", "Zn", "Cu", "Cu", "Cu", "Cu", "Cu", "Cu", "Cu", "Cu", "Zn", "Zn", "Zn", "Zn", "Zn", "Zn", "Zn", "Zn", "Cu", "Cu", "Cu", "Cu", "Cu", "Cu", "Cu", "Cu", "Zn", "Zn", "Zn", "Zn", "Zn", "Zn", "Zn", "Zn", "Cu", "Cu", "Cu", "Cu", "Cu", "Cu", "Cu", "Cu", "Zn", "Zn", "Zn", "Zn", "Zn", "Zn", "Zn", "Zn", "Cu", "Cu", "Cu", "Cu", "Cu", "Cu", "Cu", "Cu"], "positions_A": [[-13.258, 4.695, 19.715], [-13.286, 6.525, 21.279], [-13.285, 6.524, 18.143], [-14.876, 7.443, 19.713], [-14.852, 9.268, 21.287], [-14.867, 9.28, 18.154], [-10.083, 4.697, 19.742], [-10.109, 6.528, 21.309], [-10.089, 6.512, 18.181], [-11.689, 7.435, 19.726], [-11.686, 9.27, 21.285], [-11.686, 9.256, 18.143], [-13.265, 10.183, 19.717], [-13.268, 12.01, 21.286], [-13.219, 12.016, 18.134], [-6.92, 4.715, 19.75], [-6.921, 6.547, 21.312], [-6.933, 6.539, 18.18], [-8.521, 7.444, 19.748], [-8.53, 9.285, 21.292], [-8.547, 9.25, 18.137], [-10.104, 10.191, 19.716], [-10.09, 12.012, 21.301], [-10.069, 12.058, 18.146], [-3.758, 4.707, 19.733], [-3.751, 6.541, 21.287], [-3.742, 6.527, 18.14], [-5.348, 7.453, 19.727], [-5.364, 9.286, 21.281], [-5.4, 9.276, 18.131], [-6.956, 10.198, 19.72], [-6.921, 12.02, 21.302], [-6.938, 12.057, 18.154], [-0.833, 4.113, 15.407], [0.03, 0.021, 15.402], [-3.534, 3.42, 15.421], [-2.783, -0.712, 15.411], [-6.307, 2.754, 15.405], [-5.56, -1.397, 15.512], [-9.15, 2.069, 15.397], [-8.311, -2.029, 15.507], [-1.75, 1.681, 15.658], [-2.596, 5.844, 15.673], [-4.478, 1.032, 15.774], [-5.345, 5.095, 15.68], [-7.274, 0.443, 15.772], [-8.19, 4.38, 15.78], [-10.098, -0.27, 15.66], [-10.982, 3.753, 15.781], [-1.189, 6.176, 13.669], [-0.396, 2.059, 13.669], [-3.962, 5.49, 13.669], [-3.17, 1.372, 13.669], [-6.735, 4.804, 13.669], [-5.943, 0.686, 13.669], [-9.509, 4.117, 13.669], [-8.716, 0.0, 13.669], [-2.179, 3.774, 13.304], [-1.387, -0.343, 13.304], [-4.952, 3.088, 13.304], [-4.16, -1.029, 13.304], [-7.726, 2.402, 13.304], [-6.933, -1.716, 13.304], [-10.499, 1.716, 13.304], [-9.707, -2.402, 13.304], [0.0, 0.0, 11.243], [-0.792, 4.117, 11.243], [-2.773, -0.686, 11.243], [-3.566, 3.431, 11.243], [-5.547, -1.372, 11.243], [-6.339, 2.745, 11.243], [-8.32, -2.059, 11.243], [-9.112, 2.059, 11.243], [-2.575, 5.833, 11.611], [-1.783, 1.716, 11.611], [-5.349, 5.147, 11.611], [-4.556, 1.029, 11.611], [-8.122, 4.46, 11.611], [-7.33, 0.343, 11.611], [-10.895, 3.774, 11.611], [-10.103, -0.343, 11.611], [-0.396, 2.059, 9.487], [-1.189, 6.176, 9.487], [-3.17, 1.372, 9.487], [-3.962, 5.49, 9.487], [-5.943, 0.686, 9.487], [-6.735, 4.804, 9.487], [-8.716, 0.0, 9.487], [-9.509, 4.117, 9.487], [-1.387, -0.343, 9.155], [-2.179, 3.774, 9.155], [-4.16, -1.029, 9.155], [-4.952, 3.088, 9.155], [-6.933, -1.716, 9.155], [-7.726, 2.402, 9.155], [-9.707, -2.402, 9.155], [-10.499, 1.716, 9.155], [-0.792, 4.117, 7.072], [0.0, 0.0, 7.072], [-3.566, 3.431, 7.072], [-2.773, -0.686, 7.072], [-6.339, 2.745, 7.072], [-5.547, -1.372, 7.072], [-9.112, 2.059, 7.072], [-8.32, -2.059, 7.072], [-1.783, 1.716, 7.417], [-2.575, 5.833, 7.417], [-4.556, 1.029, 7.417], [-5.349, 5.147, 7.417], [-7.33, 0.343, 7.417], [-8.122, 4.46, 7.417], [-10.103, -0.343, 7.417], [-10.895, 3.774, 7.417]]}}, {"contact_thickness": "6 planes", "contact_strains": [0.0336, -0.0307], "area_A2": 95.7, "weight": 0.5, "values": {"electron_barrier_eV": 0.529, "hole_barrier_eV": 1.537, "work_function_of_slab_underside_eV": 4.793, "vacuum_level_change_on_adding_sheet_eV": -0.385, "rigid_work_of_separation_J_per_m2": 0.438, "spacing_between_outer_planes_A": 2.63}, "largest_force_eV_per_A": 0.006, "structure_from_learned_potential": {"cell_A": [[-1.585, 8.235, 0.0], [-11.093, -2.745, 0.0], [0.0, 0.0, 30.539]], "symbols": ["W", "S", "S", "W", "S", "S", "W", "S", "S", "W", "S", "S", "W", "S", "S", "W", "S", "S", "W", "S", "S", "W", "S", "S", "W", "S", "S", "W", "S", "S", "W", "S", "S", "Zn", "Zn", "Zn", "Zn", "Zn", "Zn", "Zn", "Zn", "Cu", "Cu", "Cu", "Cu", "Cu", "Cu", "Cu", "Cu", "Zn", "Zn", "Zn", "Zn", "Zn", "Zn", "Zn", "Zn", "Cu", "Cu", "Cu", "Cu", "Cu", "Cu", "Cu", "Cu", "Zn", "Zn", "Zn", "Zn", "Zn", "Zn", "Zn", "Zn", "Cu", "Cu", "Cu", "Cu", "Cu", "Cu", "Cu", "Cu", "Zn", "Zn", "Zn", "Zn", "Zn", "Zn", "Zn", "Zn", "Cu", "Cu", "Cu", "Cu", "Cu", "Cu", "Cu", "Cu", "Zn", "Zn", "Zn", "Zn", "Zn", "Zn", "Zn", "Zn", "Cu", "Cu", "Cu", "Cu", "Cu", "Cu", "Cu", "Cu", "Zn", "Zn", "Zn", "Zn", "Zn", "Zn", "Zn", "Zn", "Cu", "Cu", "Cu", "Cu", "Cu", "Cu", "Cu", "Cu"], "positions_A": [[-13.838, 4.363, 21.968], [-13.842, 6.195, 23.531], [-13.828, 6.186, 20.401], [-15.432, 7.104, 21.956], [-15.435, 8.934, 23.532], [-15.447, 8.937, 20.411], [-10.67, 4.351, 21.966], [-10.669, 6.187, 23.535], [-10.65, 6.183, 20.416], [-12.254, 7.106, 21.963], [-12.26, 8.933, 23.534], [-12.264, 8.932, 20.404], [-13.848, 9.851, 21.968], [-13.842, 11.677, 23.537], [-13.842, 11.678, 20.402], [-7.505, 4.356, 21.962], [-7.497, 6.19, 23.538], [-7.488, 6.202, 20.416], [-9.08, 7.11, 21.971], [-9.088, 8.935, 23.54], [-9.088, 8.926, 20.389], [-10.672, 9.842, 21.965], [-10.67, 11.674, 23.534], [-10.674, 11.667, 20.404], [-4.344, 4.365, 21.966], [-4.333, 6.194, 23.538], [-4.332, 6.209, 20.409], [-5.913, 7.118, 21.97], [-5.918, 8.944, 23.536], [-5.921, 8.94, 20.386], [-7.507, 9.843, 21.962], [-7.507, 11.677, 23.533], [-7.517, 11.669, 20.41], [-0.787, 4.09, 17.855], [-0.007, 0.031, 17.873], [-3.546, 3.429, 17.888], [-2.773, -0.729, 17.875], [-6.318, 2.798, 17.886], [-5.572, -1.412, 17.893], [-9.112, 2.11, 17.856], [-8.346, -2.056, 17.895], [-1.8, 1.698, 17.462], [-2.545, 5.837, 17.463], [-4.559, 1.003, 17.579], [-5.329, 5.15, 17.448], [-7.322, 0.377, 17.583], [-8.15, 4.468, 17.453], [-10.073, -0.315, 17.464], [-10.938, 3.768, 17.469], [-1.189, 6.176, 15.402], [-0.396, 2.059, 15.402], [-3.962, 5.49, 15.402], [-3.17, 1.372, 15.402], [-6.735, 4.804, 15.402], [-5.943, 0.686, 15.402], [-9.509, 4.117, 15.402], [-8.716, 0.0, 15.402], [-2.179, 3.774, 15.824], [-1.387, -0.343, 15.824], [-4.952, 3.088, 15.824], [-4.16, -1.029, 15.824], [-7.726, 2.402, 15.824], [-6.933, -1.716, 15.824], [-10.499, 1.716, 15.824], [-9.707, -2.402, 15.824], [0.0, 0.0, 13.689], [-0.792, 4.117, 13.689], [-2.773, -0.686, 13.689], [-3.566, 3.431, 13.689], [-5.547, -1.372, 13.689], [-6.339, 2.745, 13.689], [-8.32, -2.059, 13.689], [-9.112, 2.059, 13.689], [-2.575, 5.833, 13.283], [-1.783, 1.716, 13.283], [-5.349, 5.147, 13.283], [-4.556, 1.029, 13.283], [-8.122, 4.46, 13.283], [-7.33, 0.343, 13.283], [-10.895, 3.774, 13.283], [-10.103, -0.343, 13.283], [-0.396, 2.059, 11.209], [-1.189, 6.176, 11.209], [-3.17, 1.372, 11.209], [-3.962, 5.49, 11.209], [-5.943, 0.686, 11.209], [-6.735, 4.804, 11.209], [-8.716, 0.0, 11.209], [-9.509, 4.117, 11.209], [-1.387, -0.343, 11.604], [-2.179, 3.774, 11.604], [-4.16, -1.029, 11.604], [-4.952, 3.088, 11.604], [-6.933, -1.716, 11.604], [-7.726, 2.402, 11.604], [-9.707, -2.402, 11.604], [-10.499, 1.716, 11.604], [-0.792, 4.117, 9.467], [0.0, 0.0, 9.467], [-3.566, 3.431, 9.467], [-2.773, -0.686, 9.467], [-6.339, 2.745, 9.467], [-5.547, -1.372, 9.467], [-9.112, 2.059, 9.467], [-8.32, -2.059, 9.467], [-1.783, 1.716, 9.103], [-2.575, 5.833, 9.103], [-4.556, 1.029, 9.103], [-5.349, 5.147, 9.103], [-7.33, 0.343, 9.103], [-8.122, 4.46, 9.103], [-10.103, -0.343, 9.103], [-10.895, 3.774, 9.103], [-1.189, 6.176, 7.0], [-0.396, 2.059, 7.0], [-3.962, 5.49, 7.0], [-3.17, 1.372, 7.0], [-6.735, 4.804, 7.0], [-5.943, 0.686, 7.0], [-9.509, 4.117, 7.0], [-8.716, 0.0, 7.0], [-2.179, 3.774, 7.373], [-1.387, -0.343, 7.373], [-4.952, 3.088, 7.373], [-4.16, -1.029, 7.373], [-7.726, 2.402, 7.373], [-6.933, -1.716, 7.373], [-10.499, 1.716, 7.373], [-9.707, -2.402, 7.373]]}, "structure_after_dft": {"cell_A": [[-1.585, 8.235, 0.0], [-11.093, -2.745, 0.0], [0.0, 0.0, 30.539]], "symbols": ["W", "S", "S", "W", "S", "S", "W", "S", "S", "W", "S", "S", "W", "S", "S", "W", "S", "S", "W", "S", "S", "W", "S", "S", "W", "S", "S", "W", "S", "S", "W", "S", "S", "Zn", "Zn", "Zn", "Zn", "Zn", "Zn", "Zn", "Zn", "Cu", "Cu", "Cu", "Cu", "Cu", "Cu", "Cu", "Cu", "Zn", "Zn", "Zn", "Zn", "Zn", "Zn", "Zn", "Zn", "Cu", "Cu", "Cu", "Cu", "Cu", "Cu", "Cu", "Cu", "Zn", "Zn", "Zn", "Zn", "Zn", "Zn", "Zn", "Zn", "Cu", "Cu", "Cu", "Cu", "Cu", "Cu", "Cu", "Cu", "Zn", "Zn", "Zn", "Zn", "Zn", "Zn", "Zn", "Zn", "Cu", "Cu", "Cu", "Cu", "Cu", "Cu", "Cu", "Cu", "Zn", "Zn", "Zn", "Zn", "Zn", "Zn", "Zn", "Zn", "Cu", "Cu", "Cu", "Cu", "Cu", "Cu", "Cu", "Cu", "Zn", "Zn", "Zn", "Zn", "Zn", "Zn", "Zn", "Zn", "Cu", "Cu", "Cu", "Cu", "Cu", "Cu", "Cu", "Cu"], "positions_A": [[-13.838, 4.368, 21.853], [-13.84, 6.198, 23.416], [-13.84, 6.204, 20.273], [-15.434, 7.111, 21.854], [-15.426, 8.945, 23.416], [-15.452, 8.939, 20.288], [-10.667, 4.354, 21.854], [-10.669, 6.187, 23.42], [-10.646, 6.188, 20.293], [-12.252, 7.106, 21.852], [-12.256, 8.939, 23.408], [-12.252, 8.922, 20.268], [-13.842, 9.855, 21.845], [-13.842, 11.68, 23.416], [-13.842, 11.686, 20.272], [-7.501, 4.363, 21.863], [-7.49, 6.198, 23.428], [-7.485, 6.206, 20.298], [-9.076, 7.112, 21.864], [-9.091, 8.939, 23.423], [-9.072, 8.918, 20.258], [-10.664, 9.845, 21.842], [-10.671, 11.672, 23.419], [-10.663, 11.685, 20.279], [-4.341, 4.372, 21.863], [-4.327, 6.204, 23.424], [-4.337, 6.205, 20.28], [-5.909, 7.126, 21.86], [-5.916, 8.95, 23.426], [-5.926, 8.958, 20.26], [-7.506, 9.848, 21.859], [-7.504, 11.683, 23.428], [-7.515, 11.678, 20.295], [-0.798, 4.102, 17.657], [0.008, 0.006, 17.667], [-3.547, 3.418, 17.718], [-2.765, -0.708, 17.672], [-6.306, 2.778, 17.714], [-5.582, -1.395, 17.724], [-9.113, 2.091, 17.655], [-8.347, -2.054, 17.722], [-1.779, 1.684, 17.571], [-2.562, 5.826, 17.559], [-4.55, 0.988, 17.744], [-5.334, 5.162, 17.552], [-7.326, 0.393, 17.741], [-8.145, 4.459, 17.548], [-10.088, -0.301, 17.569], [-10.925, 3.758, 17.556], [-1.189, 6.176, 15.545], [-0.396, 2.059, 15.545], [-3.962, 5.49, 15.545], [-3.17, 1.372, 15.545], [-6.735, 4.804, 15.545], [-5.943, 0.686, 15.545], [-9.509, 4.117, 15.545], [-8.716, 0.0, 15.545], [-2.179, 3.774, 15.644], [-1.387, -0.343, 15.644], [-4.952, 3.088, 15.644], [-4.16, -1.029, 15.644], [-7.726, 2.402, 15.644], [-6.933, -1.716, 15.644], [-10.499, 1.716, 15.644], [-9.707, -2.402, 15.644], [0.0, 0.0, 13.592], [-0.792, 4.117, 13.592], [-2.773, -0.686, 13.592], [-3.566, 3.431, 13.592], [-5.547, -1.372, 13.592], [-6.339, 2.745, 13.592], [-8.32, -2.059, 13.592], [-9.112, 2.059, 13.592], [-2.575, 5.833, 13.459], [-1.783, 1.716, 13.459], [-5.349, 5.147, 13.459], [-4.556, 1.029, 13.459], [-8.122, 4.46, 13.459], [-7.33, 0.343, 13.459], [-10.895, 3.774, 13.459], [-10.103, -0.343, 13.459], [-0.396, 2.059, 11.39], [-1.189, 6.176, 11.39], [-3.17, 1.372, 11.39], [-3.962, 5.49, 11.39], [-5.943, 0.686, 11.39], [-6.735, 4.804, 11.39], [-8.716, 0.0, 11.39], [-9.509, 4.117, 11.39], [-1.387, -0.343, 11.559], [-2.179, 3.774, 11.559], [-4.16, -1.029, 11.559], [-4.952, 3.088, 11.559], [-6.933, -1.716, 11.559], [-7.726, 2.402, 11.559], [-9.707, -2.402, 11.559], [-10.499, 1.716, 11.559], [-0.792, 4.117, 9.482], [0.0, 0.0, 9.482], [-3.566, 3.431, 9.482], [-2.773, -0.686, 9.482], [-6.339, 2.745, 9.482], [-5.547, -1.372, 9.482], [-9.112, 2.059, 9.482], [-8.32, -2.059, 9.482], [-1.783, 1.716, 9.297], [-2.575, 5.833, 9.297], [-4.556, 1.029, 9.297], [-5.349, 5.147, 9.297], [-7.33, 0.343, 9.297], [-8.122, 4.46, 9.297], [-10.103, -0.343, 9.297], [-10.895, 3.774, 9.297], [-1.189, 6.176, 7.185], [-0.396, 2.059, 7.185], [-3.962, 5.49, 7.185], [-3.17, 1.372, 7.185], [-6.735, 4.804, 7.185], [-5.943, 0.686, 7.185], [-9.509, 4.117, 7.185], [-8.716, 0.0, 7.185], [-2.179, 3.774, 7.443], [-1.387, -0.343, 7.443], [-4.952, 3.088, 7.443], [-4.16, -1.029, 7.443], [-7.726, 2.402, 7.443], [-6.933, -1.716, 7.443], [-10.499, 1.716, 7.443], [-9.707, -2.402, 7.443]]}}], "notes_on_the_results": {"notes": ["some of the sheet's atoms lie about a bond's length from the contact's, so mixed states may lie in its gap"]}, "run_times": ["starting structure from the learned potential PET-MAD, 2 runs (113 to 129 atoms): 132 to 146 s each on 16 vCPUs (AMD EPYC).", "r²SCAN+rVV10 relaxation in our DFT code, 2 runs (113 to 129 atoms): 796 to 904 s each on 60 vCPUs (AMD EPYC).", "r²SCAN+rVV10 single point in our DFT code, 2 runs (113 to 129 atoms): 234 to 264 s each on 60 vCPUs (AMD EPYC).", "r²SCAN+rVV10 single points on the whole and its two parts in our DFT code, 2 runs (113 to 129 atoms): 257 to 460 s each on 60 vCPUs (AMD EPYC)."]}